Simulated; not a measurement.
{"formula": "Ca2Pd2Ge3", "space_group": "Cmcm", "property": "electric field gradients and quadrupole couplings", "method": {"name": "r²SCAN", "program": "our DFT code", "known_error": "In our tests on 74 crystals, 83 quadrupole couplings of various elements lay typically 10% from the measured ones, and within 25% four times in five, though small ones can be far off."}, "notes": ["The gradients are for atoms at rest. Vzz is the tensor's principal value of largest size. A coupling is the size of eQVzz/h, for the isotope's tabulated quadrupole moment Q (Stone, IAEA, INDC(NDS)-0833, 2021). A site's number counts its element's sites in the structure's order.", "The gradient at Pd is what is left of large parts that cancel. In our repeats of gradients over 0.3 × 10²¹ V/m² that passed our other checks, our DFT code's and VASP's sizes differed by over a quarter at 3 of 36 sites of Pd and 12 of 55 of Pt."], "caution": "Some of these results are doubtful; see the notes after them.", "values": {"sites": {"Ca1": {"Vzz_1e21_V_per_m2": 0.57, "asymmetry": 0.46, "Vzz_axis": "along a", "isotope": "43Ca", "quadrupole_coupling_size_MHz": 0.559, "highest_NQR_line_MHz": 0.117}, "Ca2": {"Vzz_1e21_V_per_m2": -0.46, "asymmetry": 0.55, "Vzz_axis": "along a", "isotope": "43Ca", "quadrupole_coupling_size_MHz": 0.459, "highest_NQR_line_MHz": 0.095}, "Pd": {"Vzz_1e21_V_per_m2": -3.55, "asymmetry": 0.79, "isotope": "105Pd", "quadrupole_coupling_size_MHz": 56.7, "highest_NQR_line_MHz": 15.5}, "Ge1": {"Vzz_1e21_V_per_m2": 5.04, "asymmetry": 0.13, "isotope": "73Ge", "quadrupole_coupling_size_MHz": 23.9, "highest_NQR_line_MHz": 3.98}, "Ge2": {"Vzz_1e21_V_per_m2": 4.42, "asymmetry": 0.12, "isotope": "73Ge", "quadrupole_coupling_size_MHz": 20.9, "highest_NQR_line_MHz": 3.49}}}, "structure": {"cell": {"a": 4.255, "b": 18.079, "c": 7.143}, "sites": [["Ca", "4c", 0, 0.0596, 0.25], ["Ca", "4c", 0, 0.8433, 0.25], ["Pd", "8f", 0, 0.3065, 0.5502], ["Ge", "4c", 0, 0.2269, 0.25], ["Ge", "8f", 0, 0.4393, 0.0742]], "relaxed_in": "r²SCAN", "starting_structure": "a calculated one from the Alexandria database"}, "ground_state": {"method": "r²SCAN", "program": "our DFT code", "energy_above_hull_meV_per_atom": 32, "magnetic_order": "none"}, "notes_on_the_results": {"notes": ["At Pd, Ge1 and Ge2, a coarser mesh of k-points may change the gradient by up to a quarter, or by 0.04 × 10²¹ V/m² where it is small."]}, "run_times": {"this_property": ["Our DFT code, r²SCAN single point with electric field gradients, 2 runs (14 atoms): 13 s (360 k-points) and 21 s (756 k-points) on 16 vCPUs (AMD EPYC)."]}}